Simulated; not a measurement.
{"title": "Selective deposition: H₂ [hydrogen] on what RuCpEt(CO)₂ [dicarbonyl(cyclopentadienyl)(ethyl)ruthenium] leaves on amorphous Ta₂O₅ with 4.7 OH per nm²", "notation": "A star marks what is bound to the surface. Cp is cyclopentadienyl, Et is ethyl and CO is carbonyl. Where an atom is called the face's, it may be the fragment's.", "series": [{"series": "Selective deposition: H₂ [hydrogen] on what RuCpEt(CO)₂ [dicarbonyl(cyclopentadienyl)(ethyl)ruthenium] leaves on each surface", "what_changes": "the surface"}, {"series": "Selective deposition: H₂ [hydrogen] on what each precursor leaves on amorphous Ta₂O₅ with 4.7 OH per nm²", "what_changes": "the precursor"}, {"series": "Selective deposition: each co-reactant on what RuCpEt(CO)₂ [dicarbonyl(cyclopentadienyl)(ethyl)ruthenium] leaves on amorphous Ta₂O₅ with 4.7 OH per nm²", "what_changes": "the co-reactant"}], "method": {"slab": "The slab was cut from a glass that the learned potential PET-MAD-S 1.6 quenched from the melt, and that r²SCAN+rVV10 relaxed to zero stress. Its lower part is held, and carries three split water molecules. That potential placed the water, and annealed the slab, and r²SCAN+rVV10 then chose among several forms. It carries the product of the fastest first reaction that was found, O–H* + RuCpEt(CO)₂ → O–Ru(C₅H₅)(CO)₂* + C₂H₆. For this record DFT relaxed all but the 49 held atoms of the slab's 116 (RuTa₂₄C₇H₁₆O₆₈), in a periodic cell of 11.13 by 11.42 Å at 92° (1.27 nm²) that is 30 Å high.", "dft": "Plane-wave PAW DFT, with a cutoff of 540 eV (around which the plane waves fade out), the Γ point alone, Gaussian smearing of 0.01 eV and a dipole correction. Each gas is one molecule in a box, at the same cutoff. Structures were converged on r²SCAN+rVV10's own forces, to 0.03 eV/Å unless a doubt says otherwise, by our optimiser, in which a learned potential only chooses the next point. Each energy is then a single point with a search for lower electronic states, magnetic ones included. The values in HSE06-D3(BJ), optB88-vdW, rev-vdW-DF2 and ωB97M-V are such single points on r²SCAN+rVV10's structures, and not those methods' own minima or saddles.", "search_for_poses": "The bound state is the lowest unreacted one that the searches for reactions met, so only places near the reacting sites were tried.", "search_for_reactions": "The sorts of reaction were chosen by rule, from the molecule's groups and the face's sites. Each was searched with the potential PET-MAD (PET-MAD-S 1.6, learned from r²SCAN without spin), with D3(BJ) added, from many docked starts at a few sites of each kind, by climbing from half-made bonds and by driving them. A second search with a learned potential proposed further paths. DFT followed the likeliest paths of the likeliest sorts, going by their tops and by how firmly their products are held. A product is its own path's, and a lower one may lie at another site. A saddle has a negative curvature in DFT, and was followed down on both sides. No barrier was searched for between the gas, the bound state and a path's own start. A lower path, or another reaction altogether, may exist.", "warnings": "The optimiser's points go through the program's interface for dynamics, which can warn of a trajectory's energy whenever the search jumps to an unrelated structure. A real change of electronic state at a given structure shows against its single point, and is then listed as a doubt.", "states": "All of these are r²SCAN+rVV10's, unless a key names another method. An atom's number is its place in the cell, and a bonded neighbour is any atom within about 1.3 times the sum of the covalent radii, which at a saddle can be a mere contact. Energies count from the surface before the step, with any arriving gas far away. An imaginary wavenumber is from DFT's curvature along a direction that the optimiser's model gave, so its size is a lower limit. A slab's gap and edges are those of the whole thin slab at its k-points, surface states and underside included, so they aren't the material's own. Where a molecule has no bound empty level, its LUMO is a state of its box. The dipole is the whole cell's, and is positive where its positive end is on top. Lists of vibrations hold the other atoms still, and so can give a smaller imaginary one. Positions are those of the molecule and the atoms that hold it, with the vacuum along +z."}, "known_errors": ["This method's transition states missed our check against measurements: r²SCAN+rVV10 put 18 of 19, mostly of small molecules on silicon and metals, lower against the gas than experiments do, and was off by 0.38 eV on average (76% of their mean size, or 3.7 decades in a rate at 250 °C), and rev-vdW-DF2 by 0.30 eV (59%). A second check judged r²SCAN+rVV10's mean errors by pass marks that we fixed beforehand. Its measurements are mostly of small molecules, and its desorptions mostly of weakly bound ones, near 200 K. The 55 free-energy barriers to desorption from metals were 22% off, mostly too high, which passes, but is no better than guessing one value for all (rev-vdW-DF2 was 30% off, mostly too low, and misses). Without Au and Ag r²SCAN+rVV10's error is 32%, which would miss. The 31 on bare oxides and graphite were 18% off, which passes (rev-vdW-DF2 was 29% off, and misses). The 20 prefactors of desorption were 1.5 decades off, mostly too high, which only just passes, but is no better than guessing one value for all. The 16 free-energy barriers to a first reaction on metals were 26% off, mostly too low, which misses (rev-vdW-DF2 was 26% off, mostly too low, and misses). The 14 free-energy barriers to a layer's decomposition on metals were 51% off, mostly too high, which misses, and is no better than guessing one value for all (rev-vdW-DF2 was 50% off, and misses). The worst was four times too high, in a perfect layer that left its fragments no free site, and 3 more layers gave no value. The 10 chances that a precursor reacts at a collision were 4.2 decades off, too high in 8, which misses, and is no better than guessing one value for all (rev-vdW-DF2 was 4.0 decades off, too high in 8, and misses). About half of those references are our estimates from the dose that saturates a face, whereas the calculation is for its best site. The 12 chances that H₂ or CH₄ reacts at a collision with a metal were 1.6 decades off, too high in 12, which passes (rev-vdW-DF2 was 1.0 decades off, too high in 10, and passes). The 43 full layers' densities were 27% off, which misses. On metals the outcome was right for 42 of 43 molecules that react on heating, and 18 of 27 that leave whole, which misses. Another 5 of its slowest cases hadn't ended. No rate was checked for a precursor of Mo, Ru or Hf, on a native oxide, or for any precursor on a layer.", "In r²SCAN+rVV10, 39 bound states moved by 0.02 eV on average (1% of the binding), and by 0.2 eV at most. The tops of 34 fastest reactions moved by 0.11 eV (11% of the barrier): four were lower by 0.1 to 0.5 eV, and three were higher, the worst by 0.8 and 1.2 eV. Once a slower reaction's top fell by 0.5 eV, which made it the fastest. Both searches share their potentials and their rules for sites, so they can miss the same path.", "Outside the rates, energies are electronic ones, extrapolated to no smearing, with no zero-point, thermal or entropy terms and no spin–orbit coupling. They hold for this slab and coverage, and the slab's size wasn't varied for this case.", "The face is one ideal slab, without steps, defects or impurities other than any that its description names, and it carries one such molecule in each cell.", "These are calculated steps on ideal slabs, and no forecast of whether or where a film grows, even where the methods agree. A rule that we built on such steps called 22 of 50 published cases of selective deposition rightly (44%), where always saying “no selectivity” gets 25.", "The Ta₂O₅ slab isn't in its lowest form. The values here count from the slab as it was prepared, unless they say otherwise."], "doubts": ["This is one patch of 1.3 nm² of one glass, whose sites differ from each other and from other patches'.", "Some of these results are doubtful; see the notes after them."], "binding": {"value": {"quantity": "adsorption energy, which is negative where it binds. With its sign turned it's the barrier to desorption, if none lies in the way of adsorption", "eV": {"r²SCAN+rVV10": -0.08, "HSE06-D3(BJ)": -0.1, "optB88-vdW": -0.1, "rev-vdW-DF2": -0.07, "ωB97M-V": -0.1}, "agreement": "The slab's 5 methods with dispersion agree on the sign, and span 0.03 eV, about a value near zero."}, "held_by": "no bond or hydrogen bond, going by distances", "shortest_distances_Å": {"its H to the face's O": 2.66}, "states": {"the surface alone": {"bonded_neighbours_Å": {"O81": "Ta74 1.87, Ta76 2.02", "O96": "H97 0.96, Ta76 1.98"}, "bader_charges_e": {"O81": -1.2, "O96": -1.21}, "gap_eV": {"r²SCAN+rVV10": 3.24, "HSE06-D3(BJ)": 4.32}, "band_edges_from_the_vacuum_eV": {"r²SCAN+rVV10": {"highest_filled": -6.14, "lowest_empty": -2.9}, "HSE06-D3(BJ)": {"highest_filled": -6.72, "lowest_empty": -2.4}}, "dipole_e_Å": 0.45}, "the free molecule": {"bonded_neighbours_Å": {"H117": "H118 0.74", "H118": "H117 0.74"}, "bader_charges_e": {"H117": 0.0, "H118": 0.0}, "homo_lumo_gap_eV": {"r²SCAN+rVV10": 10.91, "HSE06-D3(BJ)": 11.49}}, "the bound molecule": {"bonded_neighbours_Å": {"O81": "Ta74 1.87, Ta76 2.02", "O96": "H97 0.96, Ta76 1.98", "H117": "H118 0.75", "H118": "H117 0.75"}, "bader_charges_e": {"O81": -1.21, "O96": -1.22, "H117": -0.03, "H118": 0.03, "sum over the atoms from the gas": 0.0}, "gap_eV": {"r²SCAN+rVV10": 3.23, "HSE06-D3(BJ)": 4.31}, "dipole_e_Å": 0.44}}, "vibrations": {"method": "r²SCAN+rVV10, harmonic, with imaginary wavenumbers written as negative", "moving_atoms": "H2", "zero_point_energy_less_the_reactants_eV": 0.06, "wavenumbers_per_cm": [4365, 347, 275, 218, 130, 85]}, "positions_Å": "Ta74 9.64 7.02 14.07; Ta76 12.86 5.85 14.01; O81 11.27 6.70 14.92; O96 13.47 5.27 15.81; H97 13.10 4.50 16.25; H117 11.58 6.17 18.30; H118 11.71 6.21 17.57"}, "reactions": [{"sort": "scission of its H–H bond across the fragment's bond to the face", "equation": "Ru(C₅H₅)(CO)₂* + H₂ → RuH(C₅H₅)(CO)₂* + H*, with that H on an atom that held the fragment, and then RuC₇H₆O₂ leaves to the gas", "reacting_bonds": {"where_the_path's_search_began": "with its hydrogen going to an O atom bonded to one Ru and two Ta", "bonds_to_form": ["H118–O79", "Ru102–H117"], "bonds_to_break": ["H117–H118"], "bonds_free_to_break_or_stay": ["Ru102–O79"]}, "outcome": "One saddle was found on the path. The by-product was then taken away and the rest relaxed by DFT, with no saddle for its leaving searched for.", "doubts": ["Some of these results are doubtful; see the notes after them."], "values": [{"quantity": "barrier, from the bound molecule to the highest saddle", "eV": {"r²SCAN+rVV10": 1.29, "HSE06-D3(BJ)": 1.3, "optB88-vdW": 1.27, "rev-vdW-DF2": 1.27, "ωB97M-V": 1.27}, "agreement": "The slab's 5 methods with dispersion span 0.03 eV, or 2% of r²SCAN+rVV10's value."}, {"quantity": "energy of the highest saddle, from the reactants apart", "eV": {"r²SCAN+rVV10": 1.21, "HSE06-D3(BJ)": 1.2, "optB88-vdW": 1.17, "rev-vdW-DF2": 1.2, "ωB97M-V": 1.17}, "agreement": "The slab's 5 methods with dispersion agree on the sign, and span 0.04 eV, or 3% of r²SCAN+rVV10's value."}, {"quantity": "reaction energy with all the products on the surface, from the reactants apart", "eV": {"r²SCAN+rVV10": -0.53, "HSE06-D3(BJ)": -0.68, "optB88-vdW": -0.38, "rev-vdW-DF2": -0.47, "ωB97M-V": -0.53}, "agreement": "The slab's 5 methods with dispersion agree on the sign, and span 0.30 eV, or 57% of r²SCAN+rVV10's value."}, {"quantity": "reaction energy with the by-product in the gas, from the reactants apart", "eV": {"r²SCAN+rVV10": 0.49, "HSE06-D3(BJ)": 0.52, "optB88-vdW": 0.76, "rev-vdW-DF2": 0.43, "ωB97M-V": 0.53}, "agreement": "The slab's 5 methods with dispersion agree on the sign, and span 0.33 eV, or 67% of r²SCAN+rVV10's value."}, {"quantity": "desorption energy of the by-product, which includes the surface's relaxation afterwards, with no barrier searched for", "eV": {"r²SCAN+rVV10": 1.03, "HSE06-D3(BJ)": 1.2, "optB88-vdW": 1.14, "rev-vdW-DF2": 0.89, "ωB97M-V": 1.06}, "agreement": "The slab's 5 methods with dispersion agree on the sign, and span 0.31 eV, or 30% of r²SCAN+rVV10's value."}], "states": [{"state": "the path's start", "is": "a minimum", "energy_eV": -0.06, "lengths_Å": {"H118–O79": 5.15, "Ru102–H117": 5.08, "H117–H118": 0.75, "Ru102–O79": 2.1}, "bonded_neighbours_Å": {"O79": "Ta62 2.03, Ta77 2.07, Ru102 2.10", "Ru102": "C113 1.86, C115 1.88, C104 2.21, C103 2.23, C107 2.27, C105 2.27, C106 2.29, O79 2.10", "H117": "H118 0.75", "H118": "H117 0.75"}, "bader_charges_e": {"O79": -1.23, "Ru102": 1.02, "H117": -0.02, "H118": 0.02, "sum over the atoms from the gas": 0.0}, "gap_eV": {"r²SCAN+rVV10": 3.22, "HSE06-D3(BJ)": 4.3}, "dipole_e_Å": 0.46}, {"state": "the saddle", "is": "a saddle", "energy_eV": 1.21, "lengths_Å": {"H118–O79": 2.06, "Ru102–H117": 2.27, "H117–H118": 0.76, "Ru102–O79": 2.79}, "angles_deg": {"H117–H118–O79": 152, "Ru102–O79–H118": 54, "H118–H117–Ru102": 83, "O79–Ru102–H117": 65}, "imaginary_wavenumber_per_cm": 279, "bonded_neighbours_Å": {"O79": "Ta62 1.97, Ta77 2.02", "Ru102": "C113 1.88, C115 1.88, C104 2.16, C103 2.21, C105 2.26, C107 2.26, C106 2.28", "H117": "H118 0.76", "H118": "H117 0.76"}, "bader_charges_e": {"O79": -1.24, "Ru102": 0.92, "H117": -0.04, "H118": 0.07, "sum over the atoms from the gas": 0.02}, "gap_eV": {"r²SCAN+rVV10": 2.28, "HSE06-D3(BJ)": 3.35}, "dipole_e_Å": 0.67}, {"state": "the path's end", "is": "a minimum", "energy_eV": -0.53, "lengths_Å": {"H118–O79": 0.98, "Ru102–H117": 1.61, "H117–H118": 1.75, "Ru102–O79": 3.48}, "bonded_neighbours_Å": {"O79": "H118 0.98, Ta62 2.09, Ta77 2.14", "Ru102": "H117 1.61, C113 1.85, C115 1.86, C103 2.27, C105 2.27, C104 2.27, C107 2.28, C106 2.29", "H117": "Ru102 1.61", "H118": "O79 0.98"}, "bader_charges_e": {"O79": -1.29, "Ru102": 0.77, "H117": -0.17, "H118": 0.6, "sum over the atoms from the gas": 0.43}, "gap_eV": {"r²SCAN+rVV10": 3.2, "HSE06-D3(BJ)": 4.01}, "dipole_e_Å": 0.14}, {"state": "the product without its by-product", "bonded_neighbours_Å": {"O79": "H118 0.96, Ta62 2.11, Ta77 2.16", "H118": "O79 0.96"}, "bader_charges_e": {"O79": -1.27, "H118": 0.6}, "gap_eV": {"r²SCAN+rVV10": 3.77, "HSE06-D3(BJ)": 4.87}, "dipole_e_Å": 0.28}], "vibrations_at_its_top": {"method": "r²SCAN+rVV10, harmonic, with imaginary wavenumbers written as negative", "moving_atoms": "CH2O2Ru", "zero_point_energy_less_the_reactants_eV": 0.08, "wavenumbers_per_cm": [4047, 2053, 672, 592, 547, 539, 527, 499, 470, 367, 295, 287, 263, 246, 181, 116, 59, -278]}, "positions_Å": {"the saddle": "Ta62 8.15 10.21 14.21; Ta77 6.19 11.70 16.05; O79 7.97 10.75 16.10; Ru102 10.06 10.26 17.87; C103 11.69 8.94 17.16; C104 12.09 9.65 18.34; C105 12.18 11.05 18.00; C106 11.76 11.18 16.67; C107 11.46 9.89 16.13; C113 8.79 8.88 17.81; C115 9.62 10.60 19.67; H117 9.42 12.43 17.75; H118 9.05 12.18 17.13", "the product without its by-product": "Ta62 8.19 10.16 14.16; Ta77 6.08 11.76 16.08; O79 8.00 10.76 16.18; H118 8.41 10.34 16.93"}, "notes_on_the_results": {"doubts": ["Its by-product was taken away and the rest relaxed. A short scan of any bond that held it met nothing harder than the reaction itself, but no saddle was searched for, so the rate is an upper limit."]}}, {"sort": "transfer of its hydrogen to the fragment's C₅H₅", "equation": "Ru(C₅H₅)(CO)₂* + H₂ → RuH(CO)₂* + CpH", "reacting_bonds": {"where_the_path's_search_began": "at the grafted Ru, with the molecule's hydrogen going straight to the C₅H₅", "bonds_to_form": ["H118–C103", "Ru102–H117"], "bonds_to_break": ["H117–H118"], "bonds_free_to_break_or_stay": ["Ru102–C103", "Ru102–C104", "Ru102–C105", "Ru102–C106", "Ru102–C107"]}, "outcome": "One saddle was found on the path.", "doubts": ["Some of these results are doubtful; see the notes after them."], "values": [{"quantity": "barrier, from the bound molecule to the highest saddle", "eV": {"r²SCAN+rVV10": 1.33, "HSE06-D3(BJ)": 1.29, "optB88-vdW": 1.42, "rev-vdW-DF2": 1.29, "ωB97M-V": 1.35}, "agreement": "The slab's 5 methods with dispersion span 0.13 eV, or 10% of r²SCAN+rVV10's value."}, {"quantity": "energy of the highest saddle, from the reactants apart", "eV": {"r²SCAN+rVV10": 1.25, "HSE06-D3(BJ)": 1.19, "optB88-vdW": 1.31, "rev-vdW-DF2": 1.22, "ωB97M-V": 1.25}, "agreement": "The slab's 5 methods with dispersion agree on the sign, and span 0.12 eV, or 10% of r²SCAN+rVV10's value."}, {"quantity": "energy of the path's last minimum, from the reactants apart. It lies near or above the products apart, and no barrier between the two is known", "eV": {"r²SCAN+rVV10": 1.13, "HSE06-D3(BJ)": 1.07, "optB88-vdW": 1.19, "rev-vdW-DF2": 1.11, "ωB97M-V": 1.17}, "agreement": "The slab's 5 methods with dispersion agree on the sign, and span 0.12 eV, or 11% of r²SCAN+rVV10's value."}, {"quantity": "reaction energy with the by-product in the gas, from the reactants apart", "eV": {"r²SCAN+rVV10": 1.0, "HSE06-D3(BJ)": 1.0, "optB88-vdW": 1.11, "rev-vdW-DF2": 1.0, "ωB97M-V": 1.13}, "agreement": "The slab's 5 methods with dispersion agree on the sign, and span 0.13 eV, or 13% of r²SCAN+rVV10's value."}], "notes": ["HSE06-D3(BJ)'s values are less sure, since the program warned of the surface after the step (dispersion reference change)."], "states": [{"state": "the saddle", "is": "a saddle", "energy_eV": 1.25, "lengths_Å": {"H118–C103": 1.56, "Ru102–H117": 1.6, "H117–H118": 1.88, "Ru102–C103": 2.2, "Ru102–C104": 2.25, "Ru102–C105": 2.3, "Ru102–C106": 2.28, "Ru102–C107": 2.23}, "angles_deg": {"H117–H118–C103": 121, "Ru102–C103–H118": 49, "H118–H117–Ru102": 57, "C103–Ru102–H117": 103, "C104–Ru102–H117": 141, "C105–Ru102–H117": 153, "C106–Ru102–H117": 117, "C107–Ru102–H117": 93}, "imaginary_wavenumber_per_cm": 660, "bonded_neighbours_Å": {"Ru102": "H117 1.60, H118 1.67, C115 1.89, C113 1.92, C103 2.20, C107 2.23, C104 2.25, C106 2.28, C105 2.30", "C103": "H108 1.09, C107 1.46, C104 1.46, Ru102 2.20", "C104": "H109 1.08, C105 1.41, C103 1.46, Ru102 2.25", "C105": "H110 1.08, C104 1.41, C106 1.44, Ru102 2.30", "C106": "H111 1.08, C107 1.40, C105 1.44, Ru102 2.28", "C107": "H112 1.08, C106 1.40, C103 1.46, Ru102 2.23", "H117": "Ru102 1.60", "H118": "Ru102 1.67"}, "bader_charges_e": {"Ru102": 0.79, "C103": -0.11, "C104": -0.1, "C105": -0.09, "C106": -0.04, "C107": -0.07, "H117": -0.08, "H118": 0.01}, "gap_eV": {"r²SCAN+rVV10": 3.1, "HSE06-D3(BJ)": 4.33}, "dipole_e_Å": 0.71, "other_bonds_since_the_reactants": "O79–Ru102 parted"}, {"state": "the path's end", "is": "a minimum", "energy_eV": 1.13, "lengths_Å": {"H118–C103": 1.18, "Ru102–H117": 1.59, "H117–H118": 2.32, "Ru102–C103": 2.25, "Ru102–C104": 2.3, "Ru102–C105": 2.36, "Ru102–C106": 2.31, "Ru102–C107": 2.25}, "bonded_neighbours_Å": {"Ru102": "H117 1.59, H118 1.97, C113 1.87, C115 1.88, C107 2.25, C103 2.25, C104 2.30, C106 2.31, C105 2.36", "C103": "H108 1.12, H118 1.18, C107 1.49, C104 1.49, Ru102 2.25", "C104": "H109 1.08, C105 1.39, C103 1.49, Ru102 2.30", "C105": "H110 1.08, C104 1.39, C106 1.44, Ru102 2.36", "C106": "H111 1.08, C107 1.39, C105 1.44, Ru102 2.31", "C107": "H112 1.08, C106 1.39, C103 1.49, Ru102 2.25", "H117": "Ru102 1.59", "H118": "C103 1.18, Ru102 1.97"}, "bader_charges_e": {"Ru102": 0.8, "C103": -0.15, "C104": -0.1, "C105": -0.08, "C106": -0.05, "C107": -0.09, "H117": -0.1, "H118": 0.03}, "gap_eV": {"r²SCAN+rVV10": 3.15, "HSE06-D3(BJ)": 4.31}, "dipole_e_Å": 0.65, "other_bonds_since_the_reactants": "Ru102–H118 formed, and O79–Ru102 parted"}, {"state": "the surface after the step", "is": "a minimum", "lengths_Å": {"Ru102–H117": 1.55}, "bonded_neighbours_Å": {"Ru102": "H117 1.55, C115 1.84, C113 1.85, O79 2.05, O71 2.11", "H117": "Ru102 1.55"}, "bader_charges_e": {"Ru102": 1.02, "H117": -0.06}, "gap_eV": {"r²SCAN+rVV10": 3.41, "HSE06-D3(BJ)": 4.52}, "band_edges_from_the_vacuum_eV": {"r²SCAN+rVV10": {"highest_filled": -7.08, "lowest_empty": -3.68}, "HSE06-D3(BJ)": {"highest_filled": -7.79, "lowest_empty": -3.27}}, "dipole_e_Å": 0.03, "other_bonds_since_the_reactants": "O71–Ru102 formed"}], "notes_on_the_results": {"doubts": ["At its path's end the fragment's metal has lost its last bond to the face, which the equation doesn't show.", "The path's start lies 0.81 eV above the adsorbed complex. No path up to it was converged, so a higher saddle may lie there."]}}], "rates": {"about": "Rates are by transition-state theory, from each named method's energies on r²SCAN+rVV10's structures, with a value for each temperature. The spread is the range of the methods' logarithms. rev-vdW-DF2 and optB88-vdW are close kin, so their agreement shows little. Gases are ideal, with their translation, rigid rotation, symmetry number and spin. Calculated vibrations are r²SCAN+rVV10's harmonic ones, of the whole molecule and of the surface's light atoms that it engages. A small imaginary one counts as real, and any under 50 cm⁻¹ is raised to that. Every site is taken to cover 0.2 nm², to match the calculated one, to ignore its neighbours and to trap each molecule that strikes it while it's empty. Desorption follows from that by detailed balance. “At once” marks a constant over kT/h, about 10¹³ s⁻¹, where this theory fails and no spread is given. A reaction's rate is how fast an unreacted site is converted for good, if that were its only reaction. A product can fall back until its by-product leaves, or until a further step uses it up, which is assumed to take a second. Only the time that a site spends unreacted is counted, so a rate can exceed that step's. The rate includes the wait for a molecule, so it can't exceed the collisions, and methods that all reach that limit may still differ on the barrier. Tunnelling, other conformers and a weakly bound molecule's free gliding are left out, so the spread isn't the whole error. These are single steps on an ideal face, and not rates of growth.", "celsius": [150, 250, 350, 450], "gas_pressure_Pa": 10, "log10_collisions_with_a_site_per_second": [5.3, 5.2, 5.2, 5.1], "the_whole_molecule": {"vibrations": "calculated", "entropy_of_adsorption_J_per_mol_K_at_250_C_and_1_bar": -77, "desorption": {"log10_rate_constant_per_second": {"r²SCAN+rVV10": ["at once", "at once", "at once", 13.1], "rev-vdW-DF2": ["at once", "at once", "at once", 13.1], "optB88-vdW": [12.9, 12.9, 12.9, 12.9], "HSE06-D3(BJ)": [12.9, 13.0, 12.9, 12.9], "ωB97M-V": ["at once", 13.0, 13.0, 13.0], "spread": [null, null, null, 0.2]}}, "log10_share_of_sites_taken_if_it_did_not_react": {"r²SCAN+rVV10": [-7.9, -7.9, -7.9, -7.9], "rev-vdW-DF2": [-8.0, -8.0, -8.0, -8.0], "optB88-vdW": [-7.6, -7.7, -7.8, -7.8], "HSE06-D3(BJ)": [-7.7, -7.7, -7.8, -7.8], "ωB97M-V": [-7.7, -7.8, -7.8, -7.8], "spread": [0.4, 0.3, 0.2, 0.2]}}, "reactions": [{"equation": "Ru(C₅H₅)(CO)₂* + H₂ → RuH(C₅H₅)(CO)₂* + H*, with that H on an atom that held the fragment, and then RuC₇H₆O₂ leaves to the gas", "vibrations": "calculated", "over_its_transition_state_from_the_bound_molecule": {"log10_prefactor_per_second_at_250_C": 11.6, "arrhenius_activation_energy_eV_at_250_C": {"r²SCAN+rVV10": 1.28, "rev-vdW-DF2": 1.27, "optB88-vdW": 1.27, "HSE06-D3(BJ)": 1.3, "ωB97M-V": 1.27}, "log10_rate_constant_per_second": {"r²SCAN+rVV10": [-3.7, -0.8, 1.2, 2.6], "rev-vdW-DF2": [-3.5, -0.6, 1.3, 2.8], "optB88-vdW": [-3.5, -0.6, 1.3, 2.7], "HSE06-D3(BJ)": [-3.9, -0.9, 1.1, 2.5], "ωB97M-V": [-3.5, -0.6, 1.3, 2.8], "spread": [0.4, 0.3, 0.2, 0.3]}}, "log10_reverse_rate_constant_per_second": {"r²SCAN+rVV10": [-5.7, -1.9, 0.7, 2.6], "rev-vdW-DF2": [-4.8, -1.2, 1.3, 3.1], "optB88-vdW": [-3.3, 0.0, 2.3, 4.0], "HSE06-D3(BJ)": [-7.3, -3.2, -0.4, 1.6], "ωB97M-V": [-5.2, -1.5, 1.0, 2.9], "spread": [4.0, 3.2, 2.7, 2.4]}, "desorption_of_its_by_product": {"log10_prefactor_per_second_at_250_C": 18.7, "arrhenius_activation_energy_eV_at_250_C": {"r²SCAN+rVV10": 0.93, "rev-vdW-DF2": 0.79, "optB88-vdW": 1.04, "HSE06-D3(BJ)": 1.1, "ωB97M-V": 0.96}, "log10_rate_constant_per_second": {"r²SCAN+rVV10": [7.7, 9.8, 11.2, 12.2], "rev-vdW-DF2": [9.3, 11.1, 12.3, 13.2], "optB88-vdW": [6.4, 8.8, 10.4, 11.5], "HSE06-D3(BJ)": [5.6, 8.1, 9.8, 11.0], "ωB97M-V": [7.3, 9.5, 11.0, 12.0], "spread": [3.7, 3.0, 2.5, 2.2]}}, "log10_chance_that_a_colliding_molecule_reacts_before_it_leaves": {"r²SCAN+rVV10": [-16.9, -13.9, -11.9, -10.4], "rev-vdW-DF2": [-16.8, -13.8, -11.8, -10.4], "optB88-vdW": [-16.4, -13.6, -11.6, -10.2], "HSE06-D3(BJ)": [-16.8, -13.9, -11.9, -10.4], "ωB97M-V": [-16.5, -13.6, -11.6, -10.2], "spread": [0.5, 0.3, 0.3, 0.2]}, "log10_rate_per_site_per_second_if_it_were_the_only_reaction": {"r²SCAN+rVV10": [-11.6, -8.7, -6.7, -5.3], "rev-vdW-DF2": [-11.5, -8.6, -6.7, -5.2], "optB88-vdW": [-11.2, -8.4, -6.4, -5.0], "HSE06-D3(BJ)": [-11.6, -8.7, -6.7, -5.3], "ωB97M-V": [-11.2, -8.4, -6.5, -5.1], "spread": [0.4, 0.3, 0.3, 0.3]}}, {"equation": "Ru(C₅H₅)(CO)₂* + H₂ → RuH(CO)₂* + CpH", "vibrations": "calculated", "over_its_transition_state_from_the_bound_molecule": {"log10_prefactor_per_second_at_250_C": 10.2, "log10_rate_constant_per_second": {"r²SCAN+rVV10": [-5.3, -2.3, -0.3, 1.1], "rev-vdW-DF2": [-4.8, -1.9, 0.1, 1.4], "optB88-vdW": [-6.3, -3.1, -1.0, 0.6], "HSE06-D3(BJ)": [-4.8, -1.9, 0.0, 1.4], "ωB97M-V": [-5.4, -2.4, -0.4, 1.0], "spread": [1.5, 1.2, 1.1, 0.8]}}, "log10_rate_per_site_per_second_if_it_were_the_only_reaction": {"r²SCAN+rVV10": [-13.2, -10.2, -8.2, -6.8], "rev-vdW-DF2": [-12.8, -9.9, -8.0, -6.5], "optB88-vdW": [-13.9, -10.8, -8.7, -7.2], "HSE06-D3(BJ)": [-12.4, -9.6, -7.7, -6.4], "ωB97M-V": [-13.1, -10.2, -8.2, -6.8], "spread": [1.5, 1.2, 1.0, 0.8]}}]}, "notes_on_the_results": {"doubts": ["The fragment is taken as given. By r²SCAN+rVV10 at 250 °C and 10 Pa it forms at 10^-1.4 s⁻¹ for each site.", "D3's coefficients for Ru switch near these structures, by a step of about 0.10 eV for each such atom, so HSE06-D3(BJ)'s values are less sure."]}, "run_times": ["r²SCAN+rVV10 relaxation, with the learned potential PET-MAD choosing the steps, 10 runs (102 to 118 atoms): 63 to 1,989 s each on 16 vCPUs (AMD EPYC, Intel Xeon).", "r²SCAN+rVV10 single point, with a search for lower electronic states, 15 runs (102 to 118 atoms): 137 to 332 s each on 16 vCPUs (AMD EPYC, Intel Xeon).", "r²SCAN+rVV10 relaxation of a molecule in the DFT code, with the learned potential PET-MAD choosing the steps, 3 runs (2 to 16 atoms): 13 to 142 s each on 8 vCPUs (AMD EPYC, Intel Xeon).", "r²SCAN+rVV10 single point of a molecule in the DFT code, with a search for lower electronic states, 3 runs (2 to 16 atoms): 18 to 117 s each on 8 vCPUs (AMD EPYC, Intel Xeon).", "search for the step's paths with the learned potential PET-MAD and D3(BJ), 2 runs (118 atoms): 1,048 to 4,429 s each on 16 vCPUs (AMD EPYC).", "first guesses at the step's saddles with the learned potential PET-MAD and D3(BJ), 2 runs (118 atoms): 410 to 568 s each on 16 vCPUs (AMD EPYC).", "searches for saddles and their ends with a learned potential, and not DFT, 6 runs (118 atoms): 4 to 413 s each on one shared H100.", "turning groups about their bonds, with no energies, 2 runs: 2 s each on 4 vCPUs (AMD EPYC).", "checks of the proposed structures with the learned potential PET-MAD and D3(BJ), 2 runs (118 atoms): 258 to 465 s each on 8 vCPUs (Intel Xeon).", "r²SCAN+rVV10 search for saddles and their ends in the DFT code, with the learned potential PET-MAD choosing the steps, 2 runs (118 atoms): 751 to 1,517 s each on 32 vCPUs (AMD EPYC, Intel Xeon).", "anneals by molecular dynamics, and relaxations with a learned potential, and not DFT, 2 runs (107 to 118 atoms): 61 to 68 s each on one shared H100.", "rev-vdW-DF2 single point of a molecule in the DFT code, with a search for lower electronic states, 3 runs (2 to 16 atoms): 10 to 82 s each on 8 vCPUs (AMD EPYC, Intel Xeon).", "optB88-vdW single point of a molecule in the DFT code, with a search for lower electronic states, 3 runs (2 to 16 atoms): 10 to 83 s each on 8 vCPUs (AMD EPYC, Intel Xeon).", "HSE06-D3(BJ) single point of a molecule in the DFT code, with a search for lower electronic states, 2 runs (2 to 11 atoms): 9 to 30 s each on 8 vCPUs (AMD EPYC, Intel Xeon).", "ωB97M-V single point of a molecule in the DFT code, with a search for lower electronic states, 2 runs (2 to 11 atoms): 25 to 89 s each on 8 vCPUs (AMD EPYC, Intel Xeon).", "rev-vdW-DF2 single point, with a search for lower electronic states, 2 runs (102 to 116 atoms): 73 to 134 s each on 16 vCPUs (AMD EPYC, Intel Xeon).", "optB88-vdW single point, with a search for lower electronic states, 2 runs (102 to 116 atoms): 126 to 267 s each on 16 vCPUs (AMD EPYC, Intel Xeon).", "HSE06-D3(BJ) single point, with a search for lower electronic states, 2 runs (102 to 116 atoms): 510 to 1,497 s each on 16 vCPUs (AMD EPYC, Intel Xeon).", "ωB97M-V single point, with a search for lower electronic states, 2 runs (102 to 116 atoms): 1,376 to 2,750 s each on 16 vCPUs (AMD EPYC, Intel Xeon).", "rev-vdW-DF2 single points on 3 structures in the DFT code, with a search for lower electronic states (118 atoms): 185 s on 16 vCPUs (AMD EPYC).", "optB88-vdW single points on 3 structures in the DFT code, with a search for lower electronic states (118 atoms): 174 s on 16 vCPUs (AMD EPYC).", "HSE06-D3(BJ) single points on 3 structures in the DFT code, with a search for lower electronic states (118 atoms): 3,671 s on 16 vCPUs (Intel Xeon).", "ωB97M-V single points on 3 structures in the DFT code, with a search for lower electronic states (118 atoms): 6,429 s on 16 vCPUs (AMD EPYC).", "r²SCAN+rVV10 search for saddles and their ends in the DFT code, with the learned potential PET-MAD choosing the steps, 2 runs (118 atoms): 1,773 to 1,815 s each on 16 vCPUs (AMD EPYC, Intel Xeon).", "rev-vdW-DF2 single points on 4 structures in the DFT code, with a search for lower electronic states (118 atoms): 230 s on 16 vCPUs (AMD EPYC).", "optB88-vdW single points on 4 structures in the DFT code, with a search for lower electronic states (118 atoms): 203 s on 16 vCPUs (AMD EPYC).", "HSE06-D3(BJ) single points on 4 structures in the DFT code, with a search for lower electronic states (118 atoms): 5,859 s on 16 vCPUs (Intel Xeon).", "ωB97M-V single points on 4 structures in the DFT code, with a search for lower electronic states (118 atoms): 20,383 s on 16 vCPUs (Intel Xeon).", "r²SCAN+rVV10 force constants by finite differences in the DFT code, 13 runs (102 to 118 atoms): 105 to 2,331 s each on 16 vCPUs (AMD EPYC, Intel Xeon).", "r²SCAN+rVV10 force constants by finite differences in the DFT code, 3 runs (2 to 16 atoms): 25 to 1,361 s each on 8 vCPUs (AMD EPYC, Intel Xeon).", "HSE06-D3(BJ) single point of a molecule in the DFT code, with a search for lower electronic states (16 atoms): 55 s on 16 vCPUs (Intel Xeon).", "ωB97M-V single point of a molecule in the DFT code, with a search for lower electronic states (16 atoms): 371 s on 16 vCPUs (Intel Xeon)."]}